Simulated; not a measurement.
{"film": "amorphous In–Zn oxide (In:Zn = 1:3)", "defect": "one added H", "method": "Plane-wave PAW DFT in VASP 6.6.1, with the potentials In_d, Ga_d_GW, Zn, O and H, at 450 eV, in a periodic amorphous cell of about 72 metal atoms, made self-consistent at the one k-point (¼, ¼, ¼). Each run begins with a rough one in PBEsol, which in a charged cell gives a BRMIX warning, as it starts from neutral atoms. Every run is a single point at a structure that r²SCAN relaxed in our DFT code, in a cell that a learned potential had quenched. A defect's structure is a minimum from a search about one site. It needn't be the lowest there, nor its charge the stable one. The cell has one defect for about 100 O, and a uniform background cancels any charge. Its O are matched to the perfect film's by the least movement, which also names any vacant site, and a distance from the defect is from the nearest of that site and its H. r²SCAN and LAK are meta-GGAs, and HSE06 is a screened hybrid. A quadrupole coupling, as NMR sees it, is C_Q = eQV_zz/h, where V_zz is the largest principal value in size of the electric field gradient at the nucleus, with the atoms at rest and no spin. η is that tensor's asymmetry, from 0 to 1, and near 1 the sign of C_Q means little. Q is 2.85783 for ²H, −25.58 for ¹⁷O, 772 for ¹¹⁵In, 107 for ⁷¹Ga and 122 for ⁶⁷Zn, in mb (Pyykkö, Mol. Phys. 116, 1328, 2018), the last good to 8%. The cores are frozen, so their polarisation is left out. The atoms described are any H, any hydroxyl's O, the nearest metal to any H on metal and, where electrons are trapped, the nearby metal or pair of metals whose spheres gain most s electrons in r²SCAN. Beside an H, those must also match the metals that hold the electrons in our DFT code. If that leaves no O or no metal, the most changed one is added, which is that within 4 Å whose 1s level the defect moves most, up or down. In, Ga and Zn count as bonded to O within 2.65, 2.35 and 2.5 Å, and to H within 2.45, 2.2 and 2.25, and H to O within 1.3.", "film's_making": "The film is modelled by 7 cubic, periodic and stoichiometric cells of 153 atoms, with no surface and no hydrogen of their own. A learned potential cooled each from a melt, at 30 K/ps from 1,900 to 700 K, at no pressure. Most compositions were cooled more slowly, but those like this one then tend to crystallise. 3 more of this film's cells were dropped for beginning to crystallise. r²SCAN relaxed the cells to zero pressure, though a cube keeps a shear stress of about 1 GPa, and aged them: it put a vacancy (neutral, and +2) or a proton at each O, or a hydride beside each metal atom, relaxed, undid that and relaxed again, and kept any form that was over 0.04 eV lower with no O–O or metal–metal bond. A wider search can still find lower ones. A sputtered or ALD film isn't made so, and its structure may differ.", "known_errors": "Against PySCF's r²SCAN with all electrons in 11 small molecules, the gradients at In, Ga and Zn were on average 10 to 12% too small with the usual potentials, and 2 to 4% with semicore ones, which free the next s and p shells. With either they were about 4% too small at O, and 3% too large at H. In four cells of amorphous InGaZnO₄, semicore potentials raised In's by 10%, Ga's by 9% and Zn's by 4%. No value here is corrected for that. In five defects' cells with the usual potentials, a cutoff of 600 eV or four k-points moved an element's in r²SCAN by under 1% on average. No larger cell was tried, and no second code has repeated a film.", "lab_check": "Against seven measured couplings of Zn, Ga and O in crystalline oxides and hydroxides, r²SCAN's median miss was 20%, which misses our bar of 15%, LAK's 20% and HSE06's 18%. r²SCAN's were 20 to 26% too small at three Ga, 43% at the one Zn, and up to 17% too large at three O. With semicore potentials, which we tried afterwards, its median miss was 18%. We found none at In or H, or in a film.", "series": "Quadrupole couplings: added H atoms in amorphous In–Zn oxide (In:Zn = 1:3)", "cell": {"name": "cell 4, site 77, from a later search", "atoms_with_no_defect": "In18 Zn54 O81", "side_Å": 12.36, "film's_density_g/cm³": 6.03}, "charge": "+1", "hydrogen_is": "a hydroxyl", "atoms_within_4_Å_of_the_defect_or_described_below,_by_their_numbers_in_this_cell,_xyz_in_Å": "H 153: 0.00 0.00 0.00; O 130: 0.66 -0.23 -0.76; O 127: -0.93 0.58 0.98; Zn 55: -0.45 0.28 -2.34; Zn 20: 0.32 -2.16 -1.07; Zn 29: 0.55 1.60 1.81; Zn 50: 2.45 0.41 -0.18; O 77: 1.29 -1.84 1.45; In 8: -2.57 1.47 0.08; Zn 68: -1.76 -0.43 2.39; O 90: -2.35 0.71 -1.94; O 131: -0.84 -1.58 -2.69; O 103: 2.66 1.08 1.75; O 79: -1.55 3.17 -0.52; O 129: 0.86 3.32 1.03; O 81: 0.46 0.68 3.52; O 125: -1.02 -3.46 -0.48; In 12: 2.15 -0.62 2.90; O 140: 0.25 1.84 -3.16; O 88: 2.88 2.04 -1.07; O 136: 3.52 -1.21 -0.28; Zn 41: -0.29 3.33 -1.98; Zn 24: 2.68 -2.86 0.54", "about_this_form": ["The film doesn't go back once this defect is undone, so its changes include a lasting rearrangement."], "nuclei": [{"nucleus": "²H of atom 153", "is": "a hydroxyl's H", "neighbours_(and_how_many_O_each_metal_has)": "nearest O at 1.033 and 1.47 Å; its O has Zn at 1.99 Å (4 O), Zn at 1.99 Å (4 O), Zn at 1.99 Å (4 O)", "C_Q_MHz": {"r²SCAN": 0.127, "LAK": 0.122, "HSE06": 0.126}, "η": {"r²SCAN": 0.12, "LAK": 0.13, "HSE06": 0.12}}, {"nucleus": "¹⁷O of atom 130", "is": "a hydroxyl's O", "neighbours_(and_how_many_O_each_metal_has)": "Zn at 1.99 Å (4 O), Zn at 1.99 Å (4 O), Zn at 1.99 Å (4 O); H at 1.033 Å", "from_the_defect_Å": 1.03, "in_the_perfect_film": "Zn at 1.96 Å (4 O), Zn at 1.98 Å (4 O), Zn at 2.00 Å (4 O), Zn at 2.00 Å (4 O)", "moved_from_there_Å": 0.49, "in_the_perfect_film_in_r²SCAN": {"C_Q_MHz": -3.68, "η": 0.15}, "C_Q_MHz": {"r²SCAN": 2.45, "LAK": -2.6, "HSE06": 2.5}, "η": {"r²SCAN": 0.86, "LAK": 0.96, "HSE06": 0.87}}, {"nucleus": "⁶⁷Zn of atom 20", "is": "the most changed metal within 4 Å", "neighbours": "O at 1.95, 1.99, 2.04 and 2.07 Å; nearest metal Zn at 2.81 Å", "from_the_defect_Å": 2.44, "in_the_perfect_film": "O at 1.98, 1.99, 2.00 and 2.01 Å; nearest metal Zn at 2.81 Å", "moved_from_there_Å": 1.32, "in_the_perfect_film_in_r²SCAN": {"C_Q_MHz": 26.1, "η": 0.35}, "C_Q_MHz": {"r²SCAN": -17.1, "LAK": -17.3, "HSE06": -17.6}, "η": {"r²SCAN": 0.86, "LAK": 0.88, "HSE06": 0.86}}], "other_atoms_within_4_Å": {"columns": "the atom (and its neighbours), its distance from the defect in Å, C_Q in MHz in the perfect film in r²SCAN, the same here in r²SCAN, LAK and HSE06, and η here in r²SCAN", "rows": ["O 127 (InZn2, was InZn3) 1.47 -2.43 -2.75 -2.56 -2.92 0.83", "Zn 55 (4 O) 2.40 21.7 -21.6 21.9 -22.5 1.00", "Zn 29 (4 O) 2.47 23.1 33.1 33.6 33.4 0.65", "Zn 50 (4 O) 2.49 24.1 -17.9 -18.1 -18.4 0.77", "O 77 (InZn2, was InZn3) 2.67 -2.92 -3.52 -3.32 -3.71 0.95", "In 8 (5 O) 2.96 -250 -277 -275 -292 0.80", "Zn 68 (4 O) 3.00 18.1 24.9 25.4 -25.7 1.00", "O 90 (InZn3) 3.13 -1.75 -1.46 -1.46 -1.46 0.52", "O 131 (Zn4) 3.23 -2.14 -1.31 -1.29 -1.34 0.39", "O 103 (In2Zn2, was In2Zn) 3.36 4.23 -3.48 -3.34 -3.59 0.81", "O 79 (InZn3) 3.57 -3.65 -3.51 -3.37 -3.66 0.65", "O 129 (Zn4) 3.58 -0.75 -1.49 -1.46 -1.54 0.47", "O 81 (In2Zn2, was InZn3) 3.61 2.02 4.75 4.46 4.98 0.20", "O 125 (InZn3) 3.64 1.36 1.62 1.60 1.65 1.00", "In 12 (5 O) 3.66 -78 -55 -55 -59 0.90", "O 140 (InZn3) 3.67 1.71 -1.36 -1.32 -1.42 0.58", "O 88 (InZn3) 3.69 -1.41 1.10 1.03 1.16 0.86", "O 136 (Zn4) 3.73 2.70 2.53 -2.42 2.62 0.98", "Zn 41 (4 O) 3.88 14.2 -19.3 -19.6 -20.3 0.32", "Zn 24 (5 O) 3.96 13.3 27.9 28.5 28.1 0.32"]}, "run_times": ["r²SCAN ground state, with core levels and field gradients, in VASP, 2 runs (153 to 154 atoms): 417 to 422 s each on 16 vCPUs (AMD EPYC, Intel Xeon).", "LAK ground state, with core levels and field gradients, in VASP (154 atoms): 458 s on 16 vCPUs (AMD EPYC).", "HSE06 ground state, with core levels and field gradients, in VASP (154 atoms): 2,530 s on 16 vCPUs (AMD EPYC)."]}